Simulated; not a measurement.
{"material": "amorphous Sb₂₃Ge₆In₆Te₆₅", "family": "selector and phase-change alloys", "design": {"base": "Te", "second": "Ge", "second_percent": 6, "third": "Sb", "third_percent": 23, "fourth": "In", "fourth_percent": 6}, "nominal_atomic_percent": {"Ge": 6.0, "In": 6.0, "Sb": 23.0, "Te": 65.0}, "method": "One cell of this glass, which learned potentials quenched from the melt and DFT then relaxed. One cell's values scatter about the glass's. The melts were cooled under a load, which was chosen to bring six trial glasses near their measured densities. So fast a quench leaves more disorder than a real glass has, and the composition may really crystallise or unmix. VASP then calculated the cells in r²SCAN+rVV10 at one k-point, without spin. A cell counts as relaxed if no force is over 0.15 eV/Å. A learned potential proposes how the ions follow a strain or a field, and directions in which it slides are pinned. That can leave one cell's modulus a fifth too high. The moduli are Voigt's averages, an upper bound. Neighbours are counted within 0.4 Å of the sum of their covalent radii but not across four-membered rings, and their means are over the atoms. The mean bond length averages each kind of bond's median. The formation energy is from the elements' crystals and molecules, whose runs had their own cutoff and k-meshes, with no correction. The electrons' responses are plain r²SCAN's. The spectrum is of independent electrons on a finer mesh, with the empty bands raised by HSE06's shift. Tauc's line is fitted where α is 100,000 to 400,000 per cm. The index is at 1550 nm, from that spectrum alone. The index leaves out the defects' absorption, below the Tauc gap or under 0.25 eV in r²SCAN. A nearly gapless cell's index can be a fifth from the others'.", "check_against_measurements": {"summary": "Against measurements on chalcogenide films and glasses, this method's mean error, and its root-mean-square error in a change, were: density 3% low and 4% (32 cases, and 1 with no value); Young's modulus 14% low and 20% (32 cases); index 7% high and 11% (18 cases); dielectric constant κ 4% high and 24% (8 cases, and 2 with no value); Tauc gap 22% low and 29% (27 cases). Over amorphous materials of all sorts, they were 1% high and 2% for 50 bond lengths, and 1% high and 13% for 53 coordination numbers. Between like materials the Tauc gap did no better than predicting no change. There were too few cases to judge dielectric constant κ. No formation energy or thermal conductivity was compared.", "properties": {"density": {"bar": "met", "least_change_taken_as_resolved": "10%"}, "Young's modulus": {"bar": "missed, with an error in a change of 20%, against a bar of 13% and 44% for predicting no change", "least_change_taken_as_resolved": "22%"}, "refractive index": {"bar": "missed, with an error in a change of 11%, against a bar of 3.5% and 22% for predicting no change", "least_change_taken_as_resolved": "13%"}, "mean bond length": {"bar": "missed, with an error in a change of 2.7% among films, against a bar of 2% and 22% for predicting no change", "least_change_taken_as_resolved": "4%"}, "mean coordination number": {"bar": "missed, with an error in a change of 13% (15% among films), against a bar of 10% and 69% for predicting no change", "least_change_taken_as_resolved": "17%"}}, "failed": {"Tauc gap, between like materials": "an error in a change of 29%, against a bar of 9% and 24% for predicting no change"}}, "atoms_in_the_cell": {"Ge": 6, "In": 6, "Sb": 22, "Te": 63}, "density_g_per_cm3": 5.763, "youngs_modulus_gpa": 23.709, "mean_coordination": 2.722, "mean_bond_length_angstrom": 2.854, "formation_energy_ev_per_atom": -0.027, "refractive_index": 4.683, "tauc_gap_ev": 0.726, "bulk_modulus_gpa": 18.38, "shear_modulus_gpa": 9.225, "hse06_gap_between_levels_at_gamma_ev": 0.838, "failures": ["It gave no response to a field. Its Born charges missed their sum rule by over 0.1 e an atom, as a stalled run's can, and it is left out."], "structure_from_the_learned_potential": {"cubic_cell_side_angstrom": 14.832, "positions_angstrom": {"Ge": [[1.414, 5.597, 5.247], [1.896, 9.099, 7.239], [7.717, 4.142, 4.913], [8.584, 2.821, 13.681], [9.303, 12.364, 6.792], [10.544, 10.602, 8.114]], "In": [[8.268, 7.304, 8.686], [0.068, 7.475, 10.505], [1.473, 1.696, 3.884], [12.68, 14.05, 7.324], [10.84, 4.178, 7.961], [12.682, 8.429, 2.587]], "Sb": [[1.288, 14.13, 0.312], [12.582, 12.69, 0.969], [11.423, 8.394, 6.49], [9.356, 10.3, 3.152], [5.38, 9.431, 4.161], [4.16, 2.686, 0.219], [10.203, 5.541, 2.341], [9.446, 9.011, 12.629], [13.889, 10.113, 14.067], [12.274, 6.624, 13.755], [10.042, 14.444, 12.195], [12.2, 0.661, 1.854], [5.056, 12.33, 0.636], [3.114, 13.109, 11.576], [8.282, 1.128, 6.549], [7.161, 0.16, 11.986], [2.102, 14.005, 7.94], [14.531, 11.563, 9.428], [0.544, 2.801, 12.443], [5.27, 11.337, 8.072], [3.626, 8.416, 13.612], [5.505, 2.703, 4.294]], "Te": [[12.24, 4.398, 0.707], [0.191, 12.531, 2.733], [10.009, 12.263, 14.006], [3.342, 7.861, 2.86], [4.467, 14.718, 9.662], [4.061, 5.557, 5.421], [14.017, 8.938, 8.225], [5.717, 9.085, 11.728], [4.254, 5.161, 12.759], [2.274, 6.817, 8.73], [7.401, 6.525, 3.865], [6.052, 6.616, 10.354], [8.1, 2.879, 11.121], [14.007, 14.736, 4.082], [5.577, 7.734, 0.781], [10.985, 1.728, 13.85], [0.397, 14.449, 10.329], [8.891, 12.813, 1.719], [7.083, 0.362, 4.062], [3.537, 11.563, 3.947], [1.029, 9.643, 12.068], [2.745, 0.847, 13.182], [0.12, 5.198, 7.48], [13.628, 5.175, 11.45], [4.448, 13.168, 6.031], [9.738, 3.047, 3.658], [14.583, 1.681, 0.76], [11.993, 10.692, 4.21], [13.865, 13.351, 13.353], [1.771, 1.702, 6.7], [2.839, 10.958, 9.486], [8.116, 4.508, 7.512], [6.904, 10.198, 0.975], [8.577, 10.063, 9.848], [12.819, 3.373, 6.113], [8.586, 8.337, 5.956], [8.09, 5.213, 14.623], [12.155, 9.393, 11.875], [6.063, 4.426, 1.864], [3.516, 0.615, 2.262], [14.758, 12.268, 6.655], [9.737, 6.15, 12.241], [7.598, 11.848, 4.862], [1.936, 4.602, 14.281], [5.771, 12.289, 12.704], [11.74, 12.52, 9.556], [14.715, 7.782, 0.765], [11.078, 2.047, 9.775], [10.66, 14.168, 5.417], [5.407, 1.823, 7.101], [1.917, 3.365, 10.099], [11.106, 6.813, 8.995], [0.642, 4.26, 3.191], [10.443, 8.443, 0.738], [4.883, 8.783, 6.866], [2.714, 10.885, 0.22], [12.173, 6.283, 4.37], [6.936, 1.035, 14.708], [4.466, 2.778, 10.982], [4.464, 4.37, 7.91], [7.886, 13.849, 8.404], [1.029, 8.143, 4.743], [13.591, 1.692, 8.341]]}}, "structure_relaxed_by_dft": {"cubic_cell_side_angstrom": 15.055, "positions_angstrom": {"Ge": [[1.494, 5.602, 5.333], [1.901, 9.189, 7.371], [7.897, 4.135, 4.995], [8.597, 2.806, 13.862], [9.422, 12.491, 6.909], [10.801, 10.729, 8.166]], "In": [[8.527, 7.39, 8.725], [0.187, 7.532, 10.613], [1.305, 1.743, 3.95], [12.811, 14.26, 7.492], [11.113, 4.152, 8.015], [12.619, 8.648, 2.516]], "Sb": [[1.302, 14.581, 0.183], [13.062, 12.847, 0.943], [11.611, 8.384, 6.466], [9.478, 10.799, 3.037], [5.436, 9.617, 4.364], [4.13, 2.593, 0.108], [10.275, 5.499, 2.352], [9.615, 9.19, 12.75], [14.344, 10.198, 14.214], [12.261, 6.753, 14.032], [10.356, 14.625, 12.455], [12.502, 0.514, 1.96], [4.582, 12.558, 0.747], [3.017, 13.163, 11.73], [8.404, 1.066, 6.54], [7.441, 15.023, 12.084], [2.143, 14.144, 8.044], [14.636, 11.746, 9.639], [0.604, 3.267, 12.657], [5.27, 11.562, 8.441], [4.116, 8.561, 13.802], [5.605, 2.735, 4.415]], "Te": [[12.322, 4.438, 0.712], [0.517, 12.738, 2.628], [10.271, 12.465, 14.312], [3.443, 8.018, 2.997], [4.489, 14.626, 9.849], [4.14, 5.536, 5.547], [14.242, 9.1, 8.465], [5.961, 9.123, 11.733], [4.182, 5.8, 12.907], [2.339, 6.893, 8.808], [7.452, 6.481, 3.887], [6.334, 6.642, 10.423], [8.028, 2.696, 11.286], [14.195, 14.968, 4.22], [5.924, 8.026, 0.968], [11.047, 1.812, 14.055], [0.362, 14.742, 10.307], [9.21, 13.347, 1.732], [7.112, 0.319, 4.095], [3.514, 11.699, 4.33], [1.24, 9.537, 12.305], [2.779, 1.01, 13.195], [0.138, 5.242, 7.549], [13.832, 5.334, 11.641], [4.682, 13.301, 6.238], [9.914, 3.021, 3.731], [14.679, 1.798, 0.717], [12.1, 10.905, 4.173], [14.182, 13.641, 13.519], [1.768, 1.65, 6.784], [2.731, 11.056, 9.651], [8.354, 4.503, 7.581], [6.747, 10.692, 1.173], [8.858, 10.136, 9.931], [13.126, 3.454, 6.141], [8.79, 8.372, 5.994], [8.014, 5.234, 14.754], [12.407, 9.45, 12.119], [6.108, 4.651, 1.905], [3.479, 0.8, 2.317], [14.834, 12.392, 6.84], [9.798, 6.301, 12.403], [7.73, 11.991, 4.95], [2.148, 4.882, 14.602], [5.418, 12.301, 13.087], [11.811, 12.702, 9.706], [14.742, 7.915, 0.832], [11.398, 1.968, 9.764], [10.805, 14.321, 5.545], [5.459, 1.801, 7.178], [2.122, 3.599, 10.372], [11.395, 6.836, 8.993], [0.615, 4.357, 3.242], [10.371, 8.368, 0.726], [5.01, 8.996, 7.117], [2.172, 11.077, 0.756], [12.313, 6.415, 4.271], [6.953, 0.913, 14.74], [4.823, 3.143, 11.13], [4.612, 4.345, 8.069], [7.898, 14.042, 8.391], [1.154, 8.167, 4.794], [13.952, 1.655, 8.364]]}}, "run_times": ["melt and quench on a learned NEP in LAMMPS, and an anneal on PET-MAD-S 1.6, 6 runs (97 to 103 atoms): 993 to 1,352 s each on 4 vCPUs (AMD EPYC).", "r²SCAN+rVV10 relaxation in VASP, 6 runs (97 to 103 atoms): 611 to 2,704 s each on 16 vCPUs (AMD EPYC, Intel Xeon).", "r²SCAN response to a field in VASP, 3 runs (97 to 103 atoms): 3,047 to 6,725 s each on 16 vCPUs (AMD EPYC, Intel Xeon).", "r²SCAN+rVV10 elastic constants in VASP, 6 runs (97 to 103 atoms): 1,007 to 2,270 s each on 16 vCPUs (AMD EPYC, Intel Xeon).", "HSE06 levels in VASP, 4 runs (97 to 103 atoms): 184 to 245 s each on 16 vCPUs (AMD EPYC, Intel Xeon).", "r²SCAN optical spectrum in VASP, 4 runs (97 to 103 atoms): 509 to 975 s each on 16 vCPUs (AMD EPYC, Intel Xeon).", "r²SCAN+rVV10 force constants in VASP (103 atoms): 616 s on 16 vCPUs (AMD EPYC).", "r²SCAN response to a field in VASP, with no result: 9,258 s on 16 vCPUs (AMD EPYC)."]}